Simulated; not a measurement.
{"formula": "CsAgCo2Cl8", "space_group": "P1", "property": "band gap", "method": {"name": "HSE06, without phonons or spin–orbit coupling", "program": "dft", "known_error": "In our tests on 44 magnetic insulators of 3d metals, HSE06 missed the measured gap, mostly an edge of absorption, by 0.7 eV on average, and was usually too wide."}, "notes": ["Whether the gap is direct is judged in the zone of the magnetic cell, which is twice as large as the crystal's primitive cell and folds its bands.", "HSE06 can hold up moments and open a false gap in a compound that is really a metal, as many with one d electron or a mixed valence are.", "The remaining notes are on the crystal's structure and ground state.", "r²SCAN+U+rVV10 can choose the wrong magnetic order, or give one to a crystal that really has none.", "With a U, an order of the d orbitals can distort a crystal far more than it really does."], "values": {"band_gap_eV": 1.69, "gap_type": "indirect, but nearly direct", "least_direct_gap_eV": 1.71, "sizes_of_the_largest_moments_within_atomic_spheres_μB": {"Co": 2.91, "Cl": 0.17}}, "structure": {"cell": {"a": 6.291, "b": 6.339, "c": 9.688, "alpha": 90.51, "beta": 108.09, "gamma": 119.51}, "sites": [["Cs", "1a", 0, 0, 0], ["Ag", "1a", 0.9958, 0.5045, 0.5008], ["Co", "1a", 0.4894, 0.2489, 0.7423], ["Co", "1a", 0.5025, 0.7586, 0.2581], ["Cl", "1a", 0.1061, 0.2181, 0.67], ["Cl", "1a", 0.2122, 0.448, 0.3233], ["Cl", "1a", 0.3403, 0.6706, 0.0164], ["Cl", "1a", 0.4416, 0.8917, 0.6777], ["Cl", "1a", 0.543, 0.1085, 0.3335], ["Cl", "1a", 0.6573, 0.327, 0.9842], ["Cl", "1a", 0.7496, 0.5597, 0.6629], ["Cl", "1a", 0.8894, 0.8028, 0.3342]], "relaxed_in": "r²SCAN+U+rVV10 (U = 2.3 eV on Co)", "starting_structure": "a calculated one from the Alexandria database"}, "ground_state": {"method": "r²SCAN+U+rVV10", "program": "dft", "energy_above_hull_meV_per_atom": 105, "band_gap_eV": 0.53, "magnetic_order": "antiferromagnetic"}, "notes_on_the_results": {"notes": ["The remaining notes are on the crystal's structure and ground state.", "The crystal's relaxation began in space group R-3 with 12 atoms in the primitive cell, and didn't keep that symmetry."]}, "run_times": {"this_property": ["HSE06 single point with band energies (24 atoms, 18 k-points, bands at 9 k-points, spin-polarised): 2.6 min on 32 vCPUs (Intel Xeon)."]}}